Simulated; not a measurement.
{"step": "CH2C* → CH2* + C*", "face": "ε-TaN(10-11)", "about": "Part of a network of reactions for the thermal atomic layer deposition of TaN on itself. The slab was cut from the crystal at rev-vdW-DF2's lattice (a = 5.210, c = 2.913 Å), and is 9.2 Å thick, with its lowest 58% of atoms held and N outermost. In rev-vdW-DF2 it had the lowest surface energy of 12 endings with the film's own formula, of 4 low-index faces that aren't polar, each in its smallest cell. In rev-vdW-DF2's tests of this slab with Cl, CO and an adatom, a finer k-mesh than the energies' moved an energy of adsorption by up to 0.02 eV (0.7%), a wider cell (where the site was the same) by 0.006 eV (0.3%), and more held layers by 0.03 eV (1.1%), where the percentages are of those energies' mean size. Vibrations are taken on a rigid slab, so by the reduced mass the stretch of a bond to one of its N, other than H's, can be a quarter or more too low. The film is taken to be this form of the crystal, though it may grow in another, or be amorphous.", "method": "Plane-wave PAW DFT in our DFT code. rev-vdW-DF2 made the structures and vibrations, from starts that learned potentials proposed, and r²SCAN+rVV10, optB88-vdW and RPBE are single points on those structures. optB88-vdW is close kin to rev-vdW-DF2, so their agreement shows little, and RPBE has no dispersion, so it binds large fragments too weakly. A star marks what is adsorbed. Each fragment is alone in its cell on a clean face, where a film that grows is crowded and rough. Energies are electronic, with no zero-point energy unless they say so. The slab is Ta48N48, with its lowest 56 atoms held, in a cell of 1.12 nm² by 25 Å, with a dipole correction. Its k-mesh is 2×2 shifted for structures and 3×3 shifted for energies, which are extrapolated from a Gaussian smearing of 0.2 eV. Each energy had a search for lower electronic states. rev-vdW-DF2's also tested for a magnet, and the other methods have spin only where it found one. Wavenumbers are with the slab held still, so by the reduced mass the stretch of a bond to one of its atoms is too low, by up to about half where that atom is much the lighter. Reactants and products are each at their lowest found, and apart, from runs that aren't among those timed here. Atoms count as bonded within 1.22 times the sum of their covalent radii plus 0.1 Å, and hollows of different stacking aren't told apart.", "search": "The learned potential PET-MAD began 18 scans and 40 guesses with the bonds half made, and refined the lowest, which it also tried at 24 other places. Another learned potential climbed from 32 copies of the lowest tops. DFT tried 4 of the lowest paths, and a lower one may exist. Moves between sites and conformers are taken to be faster than the step. One calculator jumped between all these structures, which is the likely cause of any warning on its trajectory's energy.", "known_errors": ["Against 15 barriers of small molecules on Ru, Rh, Ir and NiAl, derived from measurements (three are those of functionals that match molecular beams, one of them RPBE), the mean absolute error was 0.41 eV (46% of the mean size) in rev-vdW-DF2, 0.50 (55%) in r²SCAN+rVV10, 0.35 (39%) in optB88-vdW and 0.16 (18%) in RPBE. On average rev-vdW-DF2 put the 7 from the gas 0.56 eV (77%) too low, the 5 splittings on the surface 0.29 eV (31%) too low and the 3 recombinations 0.28 eV (22%) too high. In rev-vdW-DF2, 29 differences between them of over 0.2 eV (0.87 on average) were 58% off, and 86% had the right sign. So rev-vdW-DF2 missed our pass mark (0.2 eV and 25%, with differences under 50% off and 85% right in sign). RPBE met it. Trends between faces are barely tested. No measured case had a halogen, a precursor or a large ligand, or was on Mo or a silicide.", "A random 162 steps were searched again on PET-MAD alone, about three times as hard and from another seed. In rev-vdW-DF2 its top was over 0.1 eV lower (about 14% of a typical barrier) in 24, and that much higher in 11. Only 10 of the lower ones were converged saddles that lead to the products, and those were at most 0.5 eV lower.", "As a test of the program alone, VASP made r²SCAN+rVV10 single points on the same structures for 1099 steps of smaller fragments without spin. Its barriers differed from our DFT code's by a mean 0.004 eV (0.6% of their mean size), and by at most 0.03."], "outcome": "The top is a saddle that was converged on DFT's forces, with a negative curvature along its mode. DFT relaxations from its two sides gave the structures before and after it. Those could stop at 0.05 eV/Å, so either may be a shelf and no true minimum.", "top_above_the_reactants_eV": {"rev-vdW-DF2": 2.04, "r²SCAN+rVV10": 2.09, "optB88-vdW": 1.96, "RPBE": 2.09, "range": "0.13 eV, 6% of their mean size (0.13 eV without RPBE)"}, "reaction_energy_eV": {"rev-vdW-DF2": 0.4, "r²SCAN+rVV10": 0.33, "optB88-vdW": 0.37, "RPBE": 0.49, "range": "0.16 eV, 40% of their mean size (0.07 eV without RPBE)", "signs": "agree"}, "rates": {"about": "By transition-state theory, at kT/h over the highest in free energy of the top and the two sides, with no tunnelling, diffusion or count of equivalent paths. Where two fragments meet, a constant is per site, and is to be multiplied by both coverages. The adsorbate's atoms vibrate harmonically on a rigid slab, with imaginary modes and those under 50 cm⁻¹ raised to that, which understates the entropy of what is loosely bound.", "°C": [200, 300, 400], "forward": {"rev-vdW-DF2_zero_point_change_to_the_top_eV": -0.1, "rev-vdW-DF2_prefactor_over_the_top_at_300_°C_per_s": "7.0e+12", "log10_rate_constant_per_s": {"rev-vdW-DF2": [-7.9, -4.2, -1.6], "r²SCAN+rVV10": [-8.4, -4.7, -2.0], "optB88-vdW": [-7.1, -3.6, -1.1], "RPBE": [-8.5, -4.7, -2.0], "range": [1.4, 1.1, 0.9], "range_without_RPBE": [1.3, 1.1, 0.9]}}, "backward": {"rev-vdW-DF2_zero_point_change_to_the_top_eV": 0.0, "rev-vdW-DF2_prefactor_over_the_top_at_300_°C_per_s": "8.9e+12", "log10_rate_constant_per_s": {"rev-vdW-DF2": [-4.5, -1.4, 0.7], "r²SCAN+rVV10": [-5.8, -2.5, -0.2], "optB88-vdW": [-4.1, -1.1, 1.0], "RPBE": [-4.2, -1.1, 1.0], "range": [1.7, 1.4, 1.2], "range_without_RPBE": [1.7, 1.4, 1.2]}}}, "in_rev-vdW-DF2": {"apart": {"CH2C*": "C to 3 Ta; C to 1 Ta", "CH2*": "C to 3 Ta; H to 1 Ta", "C*": "C to 3 Ta"}, "along_the_path": {"before": {"eV_against_the_top_on_the_structures_mesh": -1.7, "parting_C1–C2_Å": 1.46, "bonded": "C to 4 Ta; C to 1 Ta"}, "top": {"eV_against_the_top_on_the_structures_mesh": 0.0, "parting_C1–C2_Å": 2.63, "bonded": "C to 3 Ta; C to 1 Ta"}, "after": {"eV_against_the_top_on_the_structures_mesh": -1.4, "parting_C1–C2_Å": 4.86, "bonded": "C to 3 Ta; C to 2 Ta"}}, "at_the_top": {"bonds_to_the_slab_Å": {"C1–Ta(s)": [2.16, 2.21, 2.22], "C2–Ta(s)": [2.11]}, "own_bonds_Å": {"C2–H3": 1.1, "C2–H4": 1.1}, "bader_charge_e": -1.71, "bader_charges_e": {"C1": -1.26, "C2": -0.51, "H3": 0.04, "H4": 0.02}, "work_function_eV": {"clean": 4.28, "with_it": 4.6}, "d_band_centre_of_the_bonded_atoms_when_clean_eV": 0.9, "largest_move_of_a_slab_atom_Å": 0.22, "wavenumbers_cm-1": "259i 184 295 410 490 522 549 598 776 1329 2982 3065", "structure_Å": "C1 0.00 0.00 0.34; C2 -0.43 -2.30 1.54; H3 0.28 -2.11 2.35; H4 -1.46 -2.11 1.85; Ta(s) 1.53 -0.45 -1.20; Ta(s) -1.81 -0.38 -0.77; Ta(s) 0.20 2.04 -0.47; Ta(s) 0.21 -2.94 -0.38"}}, "run_times": ["a search for a fragment's poses with the learned potential PET-MAD (100 atoms): 174 s on 16 vCPUs (AMD EPYC).", "a search for a step's saddles with the learned potential PET-MAD (100 atoms): 465 s on 16 vCPUs (Intel Xeon).", "rev-vdW-DF2 search for a saddle and its ends in our DFT code, with the learned potential PET-MAD choosing the steps, 2 runs (100 atoms): 1,007 to 4,395 s each on 16 vCPUs (Intel Xeon).", "rev-vdW-DF2 relaxation of a slab in our DFT code (96 atoms): 72 s on 16 vCPUs (AMD EPYC).", "rev-vdW-DF2 single point on a slab in our DFT code, with a search for lower electronic states, 3 runs (96 to 100 atoms): 51 to 1,191 s each on 16 vCPUs (Intel Xeon).", "r²SCAN+rVV10 single point on a slab in our DFT code, with a search for lower electronic states, 2 runs (96 to 100 atoms): 253 to 514 s each on 16 vCPUs (AMD EPYC, Intel Xeon).", "optB88-vdW single point on a slab in our DFT code, with a search for lower electronic states, 2 runs (96 to 100 atoms): 78 to 110 s each on 16 vCPUs (AMD EPYC).", "RPBE single point on a slab in our DFT code, with a search for lower electronic states, 2 runs (96 to 100 atoms): 116 to 153 s each on 16 vCPUs (AMD EPYC, Intel Xeon).", "searches for saddles and their ends with a learned potential, and not DFT (100 atoms): 23 s on one shared H100.", "rev-vdW-DF2 force constants of an adsorbate by finite differences in our DFT code (100 atoms): 2,074 s on 16 vCPUs (Intel Xeon)."]}